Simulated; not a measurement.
{"material": "amorphous SiO₂/largely crystalline HfO₂ with an oxide layer of 75% Ra and 25% Ta", "family": "dipole layers between amorphous silica and largely crystalline hafnia", "design": {"dopant": "Ra", "codopant": "Ta", "share": 25}, "added_cations_1e14_per_cm2": {"Ra": 5.44, "Ta": 1.81}, "method": "Learned potentials made this structure. NEP89 quenched the two films, and PET-MAD relaxed them, and then, with every mass set to 25 u, melted the middle of the stack at 5000 K, held it at 3200 K for 4.5 ps, cooled it to 1400 K in 9 ps and then to 100 K, and relaxed it. r²SCAN at 500 eV (PAW, Γ point, dipole correction) then relaxed it for up to 12 steps, towards 0.12 eV/Å. Atoms tagged 0 stayed where the potentials put them, and those tagged 2 moved as one body. The undoped stacks' and crystalline oxides' values were calculated beforehand in the DFT code, with the same PAW files. A threshold shift is the vacuum step of a blank, which is the same stack with a layer of HfO₂, less this stack's.", "check_against_measurements": "This method missed its check: for six elements, differences between mean shifts were 0.32 V off, where 0.25 was allowed and predicting no change gives 0.44. That supports a large change's direction, and not its size. The other quantities are unchecked. No measured shift was compared for Ra.", "limits": "There is no silicon channel, gate metal or fixed charge, and the layer was put at the interface by hand. The potentials have no explicit long-range electrostatics. PET-MAD's energies favour large dipoles more than r²SCAN's do, so it probably exaggerates differences between layers. The slab's free faces can set its gap. The melt's height is fixed by an assumed volume for each oxide, which the added thickness mostly repeats.", "note": "This is one small glass. Its step scatters from glass to glass by 0.6 to 1.2 V, depending on the layer, so only the mean of many is a prediction. A state's shares are as the DFT code divides it among the atoms, and another division would give other shares.", "zero_of_the_shifts": "The blank only adds HfO₂ to HfO₂, which should shift nothing, yet its vacuum step lies 0.26 ± 0.05 V from that of the stack with no layer, for an unknown cause. So the zero of these shifts is unsure by about that much, and those from the blank were mostly more negative than the measured ones.", "threshold_shift_of_all_cells_V": {"mean": -0.951, "standard_error": 0.089, "cells": 128, "mean_from_the_stack_with_no_layer": -0.686}, "r2SCAN": {"vacuum_step_hafnia_less_silica_eV": 0.121, "slab_gap_eV": 4.12, "highest_filled_state_shares": {"O": 0.95, "Si": 0.0, "Hf": 0.05, "Ra": 0.0, "Ta": 0.0}, "lowest_empty_state_shares": {"O": 0.59, "Si": 0.06, "Hf": 0.04, "Ra": 0.27, "Ta": 0.04}, "threshold_shift_V": -0.575, "largest_force_left_eV_per_angstrom": 0.112, "dopants": {"Ra": {"effective_coordination_number": 5.62, "oxygen_bond_angstrom": 2.763, "share_of_its_oxygens_on_Si": 0.43, "share_of_its_oxygens_on_Hf": 0.46}, "Ta": {"effective_coordination_number": 4.85, "oxygen_bond_angstrom": 1.929, "share_of_its_oxygens_on_Si": 0.27, "share_of_its_oxygens_on_Hf": 0.45}}, "Si_O_Si_bridges": 44, "oxygens_on_one_Si": 8, "O_O_bonds": 0}, "structure_from_the_learned_potentials": {"cell_angstrom": [10.5, 10.5, 30.0], "elements": "O O Si Si Si O O O Si O O Si O O Si O Si O Si Si O O O O O Si O Si O O O O Si O Si Si O O Si O O O O Si O O O O O O Si O O Si O O O O O O Si O Si O Si Si O O O Si Si O O O O O O O Hf O O Hf O Hf O Hf Hf O Hf O Hf Hf O O Hf O O O Hf O O O O O O Hf O O Hf O O Hf O O Hf O Hf O Hf O Hf Hf Hf O Hf O Hf O O O Hf O O O O O O O O O Hf O O Hf O Ra Ra O O O O O O Ra O Ta Ta Ra Ra O Ra O O", "tags": "1110001110011001101110100001111000000010001001111010111100111110101110002211112111212211122112112221222112211121111121111221221112121211221111121111111111111111111", "positions_angstrom": [[5.05, 9.457, 10.746], [9.582, 0.736, 10.509], [0.879, 6.6, 11.066], [5.177, 0.056, 6.811], [10.236, 8.836, 7.196], [8.065, 0.122, 8.51], [5.893, 2.641, 12.815], [1.836, 10.272, 10.388], [8.989, 1.571, 11.75], [1.141, 4.42, 7.59], [4.697, 5.555, 5.63], [5.531, 3.774, 13.972], [9.502, 0.25, 14.688], [2.021, 5.082, 5.225], [1.091, 3.98, 6.024], [1.628, 7.969, 11.544], [4.815, 9.177, 12.312], [6.965, 6.523, 6.773], [9.052, 10.014, 9.606], [4.891, 4.777, 9.469], [1.218, 6.274, 9.512], [5.476, 10.496, 8.374], [8.03, 6.759, 9.177], [4.266, 1.364, 6.411], [8.49, 2.088, 6.781], [3.159, 6.142, 5.756], [2.283, 10.496, 5.44], [5.146, 0.343, 9.888], [1.177, 5.545, 12.21], [1.438, 2.395, 10.148], [5.127, 6.042, 10.491], [9.384, 10.019, 6.4], [2.674, 8.983, 5.954], [4.204, 9.258, 6.531], [2.622, 1.268, 6.424], [8.585, 3.684, 6.437], [8.774, 4.814, 7.617], [2.877, 6.382, 7.343], [2.223, 1.174, 9.59], [6.706, 0.15, 6.204], [2.934, 7.616, 5.072], [1.292, 8.655, 6.785], [0.761, 10.028, 12.889], [8.154, 0.487, 6.932], [1.854, 2.555, 5.845], [8.277, 8.967, 10.583], [3.269, 4.683, 9.285], [10.239, 1.97, 12.743], [5.567, 3.607, 10.378], [9.471, 7.399, 7.004], [6.462, 2.613, 11.288], [7.084, 4.106, 5.846], [7.3, 6.786, 11.742], [0.268, 0.814, 13.807], [6.328, 1.169, 10.602], [4.926, 7.592, 12.606], [10.009, 3.853, 5.591], [5.543, 4.683, 7.994], [3.284, 9.696, 12.633], [9.782, 6.924, 11.175], [8.332, 7.354, 10.628], [5.686, 5.196, 13.103], [1.87, 9.531, 11.793], [2.164, 1.002, 7.983], [5.751, 6.353, 11.964], [2.068, 5.464, 8.406], [6.746, 0.286, 15.776], [3.829, 1.268, 10.017], [8.082, 2.871, 11.334], [8.352, 6.4, 7.636], [6.032, 5.204, 6.52], [10.206, 9.215, 8.777], [9.392, 3.38, 23.284], [1.887, 10.24, 22.665], [9.756, 1.732, 21.334], [4.867, 7.021, 19.251], [9.745, 0.047, 19.454], [0.965, 5.989, 16.203], [3.329, 8.64, 23.113], [2.566, 3.402, 19.092], [7.633, 6.862, 19.687], [8.914, 8.521, 19.636], [9.971, 8.724, 24.928], [6.003, 3.829, 21.997], [1.917, 1.645, 24.59], [3.098, 1.604, 22.927], [6.617, 0.15, 17.98], [5.049, 5.808, 21.8], [6.661, 3.542, 17.368], [4.146, 3.422, 23.079], [8.704, 1.461, 23.079], [0.507, 0.055, 21.084], [10.119, 6.918, 18.857], [6.828, 4.796, 23.824], [5.986, 0.011, 21.863], [2.209, 6.113, 18.826], [9.783, 7.074, 23.042], [7.23, 7.787, 24.855], [5.954, 6.66, 23.903], [10.491, 8.55, 21.002], [9.898, 10.215, 22.788], [1.522, 3.596, 22.79], [1.998, 8.692, 24.743], [4.464, 1.265, 21.246], [5.739, 9.935, 13.399], [0.644, 6.966, 24.503], [1.741, 6.856, 22.805], [1.907, 1.686, 20.993], [6.083, 7.538, 20.883], [2.534, 5.14, 21.073], [1.91, 5.071, 24.813], [3.905, 1.901, 19.468], [7.398, 3.527, 19.286], [6.957, 0.762, 19.928], [8.545, 1.941, 19.618], [7.931, 9.124, 17.982], [8.737, 5.284, 23.044], [3.001, 8.19, 21.091], [1.113, 3.621, 20.65], [6.46, 3.701, 15.29], [1.279, 7.018, 20.608], [3.041, 5.217, 23.104], [0.529, 3.428, 24.484], [7.412, 6.906, 22.479], [8.4, 8.583, 23.45], [9.913, 1.463, 24.772], [3.635, 8.869, 18.972], [10.386, 5.327, 20.975], [6.901, 2.043, 22.277], [7.397, 10.377, 23.448], [3.995, 5.236, 19.536], [9.934, 5.254, 24.824], [10.112, 3.402, 19.233], [5.414, 8.432, 22.666], [7.833, 4.6, 21.34], [0.215, 8.585, 16.407], [3.959, 6.807, 24.165], [4.325, 0.064, 23.351], [8.097, 1.686, 17.628], [7.69, 9.024, 21.225], [8.765, 5.13, 19.461], [4.96, 4.684, 17.729], [4.943, 3.621, 20.294], [0.705, 10.313, 24.378], [3.028, 0.311, 18.644], [10.203, 7.117, 14.226], [2.39, 3.358, 12.172], [5.102, 9.427, 17.52], [4.0, 3.518, 14.384], [5.275, 9.344, 20.243], [7.866, 8.396, 14.472], [7.987, 5.089, 17.465], [2.967, 8.04, 17.05], [2.546, 4.099, 16.446], [8.039, 0.601, 12.618], [7.587, 10.175, 14.245], [1.215, 7.404, 17.463], [6.423, 7.12, 16.694], [4.0, 0.22, 15.442], [1.438, 1.407, 14.723], [0.256, 0.503, 17.135], [5.266, 1.871, 17.877], [1.551, 8.632, 19.07]]}, "structure_after_r2SCAN": {"cell_angstrom": [10.5, 10.5, 30.0], "elements": "O O Si Si Si O O O Si O O Si O O Si O Si O Si Si O O O O O Si O Si O O O O Si O Si Si O O Si O O O O Si O O O O O O Si O O Si O O O O O O Si O Si O Si Si O O O Si Si O O O O O O O Hf O O Hf O Hf O Hf Hf O Hf O Hf Hf O O Hf O O O Hf O O O O O O Hf O O Hf O O Hf O O Hf O Hf O Hf O Hf Hf Hf O Hf O Hf O O O Hf O O O O O O O O O Hf O O Hf O Ra Ra O O O O O O Ra O Ta Ta Ra Ra O Ra O O", "tags": "1110001110011001101110100001111000000010001001111010111100111110101110002211112111212211122112112221222112211121111121111221221112121211221111121111111111111111111", "positions_angstrom": [[5.021, 9.626, 10.747], [9.674, 0.8, 10.373], [0.889, 6.665, 11.048], [5.177, 0.056, 6.811], [10.236, 8.836, 7.196], [8.065, 0.122, 8.51], [6.189, 2.817, 12.765], [1.888, 10.404, 10.386], [9.076, 1.741, 11.538], [1.141, 4.42, 7.59], [4.697, 5.555, 5.63], [5.662, 3.921, 13.883], [9.476, 0.669, 14.551], [2.021, 5.082, 5.225], [1.091, 3.98, 6.024], [1.491, 8.121, 11.492], [4.786, 9.336, 12.312], [6.965, 6.523, 6.773], [9.075, 10.035, 9.599], [4.878, 4.864, 9.457], [1.233, 6.325, 9.486], [5.476, 10.496, 8.374], [8.027, 6.792, 9.16], [4.266, 1.364, 6.411], [8.49, 2.088, 6.781], [3.159, 6.142, 5.756], [2.283, 10.496, 5.44], [5.147, 0.473, 9.859], [1.312, 5.668, 12.19], [1.45, 2.534, 10.073], [5.095, 6.209, 10.364], [9.384, 10.019, 6.4], [2.674, 8.983, 5.954], [4.204, 9.258, 6.531], [2.622, 1.268, 6.424], [8.585, 3.684, 6.437], [8.774, 4.814, 7.617], [2.877, 6.382, 7.343], [2.236, 1.293, 9.575], [6.706, 0.15, 6.204], [2.934, 7.616, 5.072], [1.292, 8.655, 6.785], [0.715, 10.206, 12.835], [8.154, 0.487, 6.932], [1.854, 2.555, 5.845], [8.336, 8.988, 10.597], [3.268, 4.702, 9.274], [10.301, 2.185, 12.519], [5.566, 3.755, 10.409], [9.471, 7.399, 7.004], [6.57, 2.755, 11.191], [7.084, 4.106, 5.846], [7.258, 6.837, 11.7], [0.27, 1.081, 13.652], [6.344, 1.328, 10.491], [4.914, 7.741, 12.531], [10.009, 3.853, 5.591], [5.543, 4.683, 7.994], [3.235, 9.776, 12.647], [9.767, 6.864, 11.162], [8.342, 7.366, 10.624], [5.462, 5.282, 12.927], [1.836, 9.653, 11.784], [2.164, 1.002, 7.983], [5.683, 6.481, 11.871], [2.068, 5.464, 8.406], [6.795, 0.85, 15.571], [3.85, 1.43, 9.944], [8.18, 3.014, 11.032], [8.352, 6.4, 7.636], [6.032, 5.204, 6.52], [10.206, 9.215, 8.777], [9.595, 3.999, 23.081], [2.089, 10.859, 22.462], [9.979, 2.371, 21.148], [4.995, 7.574, 19.106], [9.91, 0.675, 19.308], [1.208, 6.513, 16.01], [3.532, 9.26, 22.911], [2.716, 3.982, 18.864], [7.779, 7.491, 19.447], [9.097, 9.134, 19.422], [10.174, 9.343, 24.726], [6.183, 4.455, 21.772], [2.12, 2.264, 24.387], [3.301, 2.223, 22.724], [6.793, 0.754, 17.748], [5.284, 6.432, 21.726], [6.811, 4.087, 17.181], [4.349, 4.041, 22.877], [8.906, 2.08, 22.877], [0.707, 0.667, 20.878], [10.272, 7.526, 18.645], [7.03, 5.415, 23.622], [6.193, 0.606, 21.646], [2.302, 6.653, 18.642], [9.986, 7.693, 22.84], [7.432, 8.406, 24.652], [6.157, 7.279, 23.701], [10.68, 9.17, 20.788], [10.1, 10.834, 22.586], [1.724, 4.215, 22.588], [2.201, 9.311, 24.541], [4.689, 1.9, 21.054], [5.71, 10.153, 13.342], [0.846, 7.586, 24.301], [1.943, 7.475, 22.602], [2.127, 2.311, 20.799], [6.254, 8.115, 20.702], [2.736, 5.746, 20.866], [2.112, 5.69, 24.61], [4.056, 2.492, 19.29], [7.511, 4.123, 19.124], [7.122, 1.329, 19.709], [8.674, 2.562, 19.484], [8.173, 9.792, 17.763], [8.94, 5.903, 22.842], [3.168, 8.815, 20.899], [1.279, 4.245, 20.453], [6.679, 4.181, 15.101], [1.451, 7.617, 20.404], [3.243, 5.836, 22.902], [0.732, 4.048, 24.282], [7.625, 7.538, 22.28], [8.602, 9.202, 23.247], [10.116, 2.082, 24.569], [3.813, 9.457, 18.799], [10.572, 5.948, 20.789], [7.155, 2.674, 21.991], [7.599, 10.996, 23.245], [4.095, 5.79, 19.196], [10.136, 5.873, 24.622], [10.241, 4.013, 19.062], [5.616, 9.051, 22.464], [8.022, 5.245, 21.128], [0.519, 9.146, 16.127], [4.162, 7.426, 23.962], [4.528, 0.683, 23.149], [8.231, 2.328, 17.452], [7.867, 9.634, 21.015], [8.916, 5.744, 19.235], [5.076, 5.246, 17.45], [5.066, 4.279, 20.101], [0.908, 10.932, 24.175], [3.186, 0.896, 18.466], [10.235, 7.527, 14.119], [2.524, 3.467, 12.126], [5.293, 10.004, 17.411], [4.225, 3.398, 14.379], [5.434, 9.919, 20.083], [7.904, 8.809, 14.449], [8.143, 5.631, 17.285], [3.229, 8.546, 16.879], [2.618, 4.457, 16.219], [8.089, 0.79, 12.392], [7.584, 10.553, 14.105], [1.446, 7.959, 17.222], [6.492, 7.68, 16.676], [3.968, 0.615, 15.38], [1.466, 1.724, 14.495], [0.211, 1.071, 16.92], [5.423, 2.467, 17.73], [1.736, 9.189, 18.846]]}, "run_times": ["melt and quench of 2 cells with the learned potential PET-MAD, 64 runs (163 atoms): 2,093 to 5,482 s each on 4 vCPUs (AMD EPYC, Intel Xeon).", "r²SCAN relaxation, 128 runs (163 atoms): 359 to 2,235 s each on 16 vCPUs (AMD EPYC, Intel Xeon).", "HSE06 single point, 4 runs (163 atoms): 521 to 1,198 s each on 16 vCPUs (AMD EPYC, Intel Xeon)."]}